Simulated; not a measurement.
{"formula": "TiVC2", "space_group": "P6_3/mmc", "property": "magnetic ordering temperature, exchange couplings and magnons", "method": {"name": "r²SCAN linear response, with a classical Monte Carlo", "program": "The DFT code and UppASD 6.0.2"}, "notes": ["The spins are turned slightly, with all the electrons free to relax, and the energy is mapped on E = −Σ J e·e over pairs of unit vectors, so a positive J favours parallel spins.", "The Curie–Weiss temperature is much rougher than an ordering temperature, and can have the wrong sign where couplings compete.", "A coupling's neighbours are the number of such pairs that an atom of its first site has, on average."], "caution": "Some of these results are doubtful; see the notes after them.", "values": {"curie_temperature_K": 202, "mean_field_temperature_K": 281, "curie_weiss_temperature_K": 281, "model_keeps_the_order": true, "magnon_bandwidth_meV": 336, "mean_spins_with_what_they_induce_μB": {"V": 0.63}, "chief_couplings": [{"pair": "V–V", "distance_Å": 3.0, "neighbours": 6, "J_meV": 10.4}, {"pair": "V–V", "distance_Å": 5.19, "neighbours": 6, "J_meV": 1.0}, {"pair": "V–V", "distance_Å": 5.19, "neighbours": 6, "J_meV": -0.1}, {"pair": "V–V", "distance_Å": 5.99, "neighbours": 6, "J_meV": 0.8}, {"pair": "V–V", "distance_Å": 5.99, "neighbours": 6, "J_meV": 0.5}, {"pair": "V–V", "distance_Å": 7.92, "neighbours": 12, "J_meV": -0.31}, {"pair": "V–V", "distance_Å": 7.92, "neighbours": 12, "J_meV": 0.12}]}, "structure": {"cell": {"a": 2.995, "c": 9.782}, "sites": [["Ti", "2a", 0, 0, 0], ["V", "2c", "1/3", "2/3", 0.25], ["C", "4f", "1/3", "2/3", 0.6289]], "relaxed_in": "r²SCAN", "starting_structure": "a calculated one from the Alexandria database"}, "ground_state": {"method": "r²SCAN", "program": "dft", "energy_above_hull_meV_per_atom": 85, "magnetic_order": "ferromagnetic"}, "notes_on_the_results": {"notes": ["In this calculation it is a metal.", "All of one atom's couplings add up to: V +72.6 meV. The model fades them out between 12 and 24 Å, and each sum is of the faded ones, though the chief couplings are given whole.", "In the model this order is stable against every small turn, so no spiral, canting or other order lies lower.", "Moments this small change their size as they turn, which the model leaves out, so the temperatures may be wrong by a factor of two or more.", "The magnons are from linear spin-wave theory without anisotropy, and the stiffness D of ħω = Dq² is 487 meV Å², the geometric mean of three principal values that run from 290 to 630. That is an exchange stiffness A of 3.2 pJ/m. But the long waves depend too much on distant couplings for that to be given as a value. The higher magnons would be broadened by the electrons' spin flips. The model holds these small moments at a fixed size, so its magnons may be far off.", "The response is on a k-mesh of 1,445 points, with a smearing of 0.1 eV.", "A metal's distant couplings converge slowly. In our test on 142 metals of up to 16 atoms, by the force theorem, a k-mesh 1.5 times as fine, with the couplings faded out by 36 Å, changed the mean-field temperature by a median 1%. It changed those stiffnesses and magnon speeds that we would give as values by a median 3%, and one in ten by over 14%, and it reversed the order's stability against small turns in 9 of the metals.", "The remaining notes are on the crystal's structure and ground state.", "Another structure of this formula, one from the Materials Project in space group R-3m, lies 61 meV per atom below the crystal.", "DFT often gives a metal weak moments that the real one lacks, so this one's may not be real."]}, "run_times": {"this_property": ["r²SCAN single point (8 atoms, 243 k-points, spin-polarised, light settings): 7 s on 4 vCPUs (AMD EPYC).", "r²SCAN single point with exchange couplings (8 atoms, 1,445 k-points, spin-polarised): 4.0 min on 4 vCPUs (Intel Xeon).", "UppASD, classical Heisenberg Monte Carlo temperature scan with the model's ground state and spin waves (2 spins and 1,540 couplings per cell, supercells of some thousands of spins): 6.4 min on 4 vCPUs (AMD EPYC).", "Together these used 42 vCPU-minutes."]}}